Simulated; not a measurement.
{"formula": "SrCoNiAs2", "space_group": "I-4m2", "property": "optical response and colour of a metal", "method": {"name": "r²SCAN", "program": "dft", "known_error": "In our tests on 21 metals, its reflectance near 633 nm missed the measured one by 4 percentage points in the median, but by 19 to 28 in copper, TiN and AuAl₂, and in an earlier test by 38 in VN."}, "notes": ["The spectrum is that of independent particles, without local fields or spin–orbit coupling. The free electrons' damping isn't calculated, but taken as 0.1 eV. The transitions between bands are smeared by 0.1 eV, and their lifetimes, which would smooth peaks and dips, are left out.", "A reflectance is a flat surface's at normal incidence, and the colour is that of its mirror reflection in daylight. They and ε are means over polarisations. The film is free-standing and has that mean ε, and the sunlight is AM1.5G. The sphere is far smaller than the wavelength, and a value for a range is a mean over photon energy.", "These are the figures of the magnetic order that is given, and can change much with that order. The plasma energy and colour can be far off if the moments are false.", "The lowest plasmon is taken as the first energy at which ε₁ rises through zero with an ε₂ under 2, or under 5 if that zero is sharp. The strongest peak of energy loss can lie far higher. Over 8 eV ε₁ often grazes zero, so the plasmon can be many eV wide, and another zero could have counted. Its energy hasn't been tested against measurement.", "The remaining notes are on the crystal's structure and ground state.", "r²SCAN can give a metal moments that are too large, or that the real one lacks, and can choose the wrong order."], "caution": "The crystal's structure or ground state is in some doubt; see the notes after the results.", "values": {"unscreened_plasma_energy_of_free_electrons_eV": 4.21, "least_unscreened_plasma_energy_over_polarisations_eV": 3.68, "polarisation_of_plasmon_and_onset": "across c", "lowest_plasmon_eV": 15.47, "interband_onset_eV": null, "reflectance_percent": {"450 nm": 30, "550 nm": 40, "633 nm": 52, "650 nm": 53}, "permittivity_at_633_nm": {"ε1": -2.8, "ε2": 9.7}, "interband_ε2": {"0.5 eV": 49, "0.75 eV": 28, "1 eV": 18, "1.25 eV": 14, "1.5 eV": 13, "2 eV": 8.8, "3 eV": 6.3, "5 eV": 8.1}, "plasmonic_quality_−ε1/ε2_at_633_nm": 0.28, "colour_CIELAB": {"L*": 70, "a*": 8, "b*": 13, "C*": 15}, "sunlight_absorbed_by_an_opaque_piece_percent": 48, "daylight_through_a_10_nm_film_percent": 49, "width_of_hyperbolic_range_eV": 0.0, "absorption_of_a_small_sphere_in_water_um2_per_um3": {"400 to 700 nm": 26, "700 to 1350 nm": 9.1}, "mean_interband_ε2_from_800_to_2500_nm": 22}, "structure": {"cell": {"a": 3.988, "c": 11.492}, "sites": [["Sr", "2a", 0, 0, 0], ["Co", "2c", 0, 0.5, 0.25], ["Ni", "2d", 0, 0.5, 0.75], ["As", "4e", 0, 0, 0.3569]], "relaxed_in": "r²SCAN", "starting_structure": "a calculated one from the Alexandria database"}, "ground_state": {"method": "r²SCAN", "program": "dft", "energy_above_hull_meV_per_atom": 0, "magnetic_order": "ferromagnetic", "kind_of_order_is_decided_in_this_method": false}, "notes_on_the_results": {"notes": ["The free electrons' plasma energy is 4.21 eV (4.5 across c and 3.7 along c). The plasmon is given for light polarised across c, where the crystal conducts best. That polarisation's ε₁ first rises through zero at 1.69 eV, but with an ε₂ of 13 that is too damped to count as a plasmon. The lowest zero that is sharp, or has little loss, is the plasmon at 15.47 eV.", "Up to 8 eV, the mean ε₂ of the transitions between bands has a local peak of 9.9 at 4.4 eV. For light polarised across c, the ε₂ of the transitions between bands is already over 1 at 0.3 eV, the lowest energy that is looked at, so no onset is given. A clear window, in which it stays under 1 just above the plasmon, is looked for only where the plasmon lies under 5 eV.", "At 633 nm, depending on the polarisation, it reflects 49% across c and 58% along c, a contrast of 9 points.", "Between 0.5 and 5 eV, a small sphere of it in water absorbs with its most prominent peak at 2.26 eV, where its cross-section for each volume is 32 μm² per μm³ and ε is −1.4 + 3.9i for the polarisation that absorbs most. By 5 eV that cross-section has risen further, to 54. The sphere's plasmon needs ε₁ near −3.5 and a small ε₂.", "From 6.46 eV to 7.27 eV, ε₁ is negative for one polarisation and positive for another, and that is the widest of several such stretches. But to count as hyperbolic it has to be larger in size than ε₂ in both, and no such range is 0.05 eV wide. Within that stretch it comes nearest at 6.92 eV, where ε is 2.9 + 3.9i across c and −1.1 + 4.7i along c.", "The remaining notes are on the crystal's structure and ground state.", "The magnetic order is undecided, since the lowest states are too close to rank with confidence."]}, "run_times": {"this_property": ["r²SCAN single point with independent-particle optics (5 atoms, 1,200 k-points, 300-point k-mesh for the optics, 83 bands, k·p interpolation between the k-points, spin-polarised): 1.7 min on 4 vCPUs (AMD EPYC)."]}}